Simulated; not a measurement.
{"formula": "K2Tl3NpO6", "space_group": "C2/m", "property": "effective masses", "method": {"name": "r²SCAN without spin–orbit coupling or phonons, as the bare bands' conductivity masses, averaged over each edge's carriers at 300 K", "program": "The DFT code and BoltzTraP2 26.3.1"}, "notes": ["A carrier's mass is the harmonic mean over directions.", "The distance to the next band is the least at one k-point, among the states within 0.1 eV of the edge.", "A density-of-states mass gives the effective density of states at 300 K, and can lie under the conductivity mass where a band isn't parabolic.", "Values are capped at 50 mₑ. A heavier mass is only rough, and the interpolation's noise can make it far too light.", "In reality an actinide's 5f bands are much changed by spin–orbit coupling and by correlation, which are left out, so the figures for any edge that is made of them are only a rough guide.", "Coordinates of k are in the reciprocal axes of the conventional cell.", "The remaining notes are on the crystal's structure and ground state.", "Where empty 5f levels set the gap, that in r²SCAN can be far narrower than a hybrid functional's, and we haven't tested it against measurement.", "With spin–orbit coupling a gap in r²SCAN is usually too narrow, so it needn't be nearer the real one than the gap without."], "caution": "Some of these results are doubtful; see the notes after them.", "values": {"electron_mass_mₑ": "over 50", "electron_masses_by_direction_mₑ": {"along [101]": "over 50", "at 2° from [10−1]": "over 50", "along b": "over 50"}, "electron_density_of_states_mass_mₑ": 38, "effective_density_of_conduction_states_at_300_K_per_cm3": 5.9e+21, "conduction_bottom_at": "zone-boundary point k = (0, 1, 0)", "distance_to_the_next_conduction_band_eV": 0.65, "hole_mass_mₑ": 1.1, "hole_masses_by_direction_mₑ": {"along b": 0.83, "at 14° from the normal to the ab plane": 1.1, "at 14° from a": 1.7}, "hole_density_of_states_mass_mₑ": 1.1, "effective_density_of_valence_states_at_300_K_per_cm3": 3e+19, "valence_top_at": "Γ", "distance_to_the_next_valence_band_eV": 0.58}, "structure": {"cell": {"a": 6.567, "b": 11.455, "c": 6.408, "beta": 107.65}, "sites": [["K", "4g", 0, 0.1684, 0], ["Tl", "2c", 0, 0, 0.5], ["Tl", "4h", 0, 0.3428, 0.5], ["Np", "2b", 0, 0.5, 0], ["O", "4i", 0.3203, 0, 0.2348], ["O", "8j", 0.1878, 0.379, 0.173]], "relaxed_in": "r²SCAN", "starting_structure": "a calculated one from the Alexandria database"}, "ground_state": {"method": "r²SCAN", "program": "dft", "energy_above_hull_meV_per_atom": 59, "magnetic_order": "none"}, "notes_on_the_results": {"notes": ["Electrons, whose edge lies at the zone-boundary point k = (0, 1, 0): 220 mₑ along [101], 550 at 2° from [10−1] and 990 along b, with a harmonic mean of 410. Their density-of-states mass, with all bands and valleys, is 38.0 mₑ. At the edge's own wavevector, the next band lies 0.85 eV higher. Among the states within 0.1 eV of the edge, that vertical distance falls to about 0.65 eV.", "The gap of these bands, 0.86 eV, is well under HSE06's with spin–orbit coupling, 1.96, so their edges may be other states than the real ones, or have other shapes."], "on_the_method": {"known_error": "We have no test on bands as narrow as its electrons', whose masses depend strongly on the functional, and whose real carriers often hop as small polarons."}}, "run_times": {"this_property": ["r²SCAN single point with band energies, 5 runs (12 atoms, 96 k-points): from 9 s (bands at 78 k-points) to 38 s (bands at 320 k-points) on 16 vCPUs, summing to 1.8 min.", "BoltzTraP2, band interpolation and Boltzmann transport (12 atoms, 2 bands, 465 irreducible k-points): 4 s on 4 vCPUs (Intel Xeon).", "Together these used 29 vCPU-minutes."]}}